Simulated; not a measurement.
{"formula": "Sr2Ge3O8", "space_group": "C2/m", "property": "band gap", "method": {"name": "HSE06, without phonons or spin–orbit coupling, but for the values that name the coupling", "program": "dft"}, "notes": ["Coordinates of k are in the reciprocal axes of the conventional cell."], "structure": {"cell": {"a": 11.768, "b": 5.972, "c": 4.97, "beta": 109.84}, "sites": [["Sr", "4i", 0.2778, 0, 0.8311], ["Ge", "2a", 0, 0, 0], ["Ge", "4h", 0, 0.2639, 0.5], ["O", "4i", 0.0936, 0, 0.3969], ["O", "4i", 0.3983, 0, 0.5254], ["O", "8j", 0.0904, 0.218, 0.8828]], "relaxed_in": "r²SCAN", "starting_structure": "a calculated one from the Alexandria database"}, "values": {"band_gap_eV": 4.67, "gap_type": "indirect", "valence_top_at": "zone-boundary point k = (1, 0, −0.5)", "conduction_bottom_at": "Γ", "least_direct_gap_eV": 5.0, "least_direct_gap_at": "Γ", "band_gap_with_spin_orbit_eV": 4.67}, "ground_state": {"method": "r²SCAN", "program": "dft", "energy_above_hull_meV_per_atom": 51, "band_gap_eV": 3.51, "magnetic_order": "none"}, "notes_on_the_results": {"notes": ["Spin–orbit coupling doesn't change the gap in r²SCAN on this structure, and so is taken not to change HSE06's."], "on_the_method": {"known_error": "In our tests on crystals other than halides to which it gave 4 to 6 eV, HSE06 missed 14 measured band gaps by 0.4 eV on average, nearly always too narrow, and 28 edges of absorption by as much, either way."}}, "run_times": {"this_property": ["HSE06 single point with band energies (13 atoms, 32 k-points, bands at 2 k-points): 23 s on 16 vCPUs (AMD EPYC).", "r²SCAN+SOC single point with band energies (13 atoms, 60 k-points, with a search for the band edges): 2.0 min on 16 vCPUs (AMD EPYC).", "Together these used 39 vCPU-minutes.", "Of these, the runs added for a study of the band edges with spin–orbit coupling used 33 vCPU-minutes."]}}